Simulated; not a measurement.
{"formula": "SrLaAlO4", "space_group": "I4mm", "property": "piezoelectric response", "method": {"name": "r²SCAN, from the Berry phases and stresses of strained cells, the Born charges and the vibrations at Γ, at 0 K", "program": "dft", "known_error": "In our tests of r²SCAN on three crystals like wurtzite, d₃₃ was 2 to 20% from the measured one, and a soft crystal's coefficients, or those whose electrons' and atoms' parts largely cancel, can be much further off."}, "notes": ["The coefficients are the independent ones of one domain, in Voigt's notation, with x along a and y in the plane of a and b. e is for a held strain, and d for a free crystal. Both change sign in the inverted crystal.", "The remaining notes are on the crystal's structure and ground state.", "The gap in r²SCAN is typically 20 to 30% too narrow, by our tests."], "values": {"largest_longitudinal_e_C_per_m2": 1.51, "largest_longitudinal_d_pC_per_N": 8.8, "largest_shear_d_pC_per_N": 10.1, "size_of_hydrostatic_d_pC_per_N": 2.3, "largest_longitudinal_g_mV_m_per_N": 50.3, "largest_thickness_coupling_k2_percent": 5.2, "largest_shear_thickness_coupling_k2_percent": 4.2, "largest_clamped_film_e31f_C_per_m2": 0.9, "largest_harvesting_figure_GPa": 4.6, "e_C_per_m2": {"e15": 0.35, "e31": 0.16, "e33": -1.51}, "d_pC_per_N": {"d15": 3.8, "d31": 3.3, "d33": -8.8}, "elastic_constants_GPa": {"C11": 267, "C12": 96.8, "C13": 117, "C33": 258, "C44": 92.6, "C66": 119}}, "structure": {"cell": {"a": 3.766, "c": 12.512}, "sites": [["Sr", "2a", 0, 0, 0], ["La", "2a", 0, 0, 0.2838], ["Al", "2a", 0, 0, 0.6365], ["O", "2a", 0, 0, 0.4795], ["O", "2a", 0, 0, 0.8028], ["O", "4b", 0, 0.5, 0.1461]], "relaxed_in": "r²SCAN", "starting_structure": "a calculated one from the Materials Project"}, "ground_state": {"method": "r²SCAN", "program": "dft", "energy_above_hull_meV_per_atom": 5, "magnetic_order": "none"}, "notes_on_the_results": {"notes": ["The longitudinal e is largest in size along c, at −1.51 C/m². Of that, −0.10 comes from the electrons with the atoms held, and −1.41 from the atoms' shifts, to which the vibration at 317 cm⁻¹ (57% Al and 43% O, by kinetic energy) gives −0.88.", "A plate's most nearly longitudinal thickness vibration has a coupling k² of up to 5.2%, with the plate's normal along c. Along it, the static permittivity with the cell held is 18.2, and the stiffness against stretching is 258 GPa. A shear thickness vibration's k² is up to 4.2%, with the normal along (x, y, z) = (0.53, 0.00, 0.85). Its motion is along (x, y, z) = (0.83, 0.00, −0.56), with an e of 0.74 C/m² in size and a stiffness at zero field of 76.2 GPa. The static permittivity along that normal is 18.8.", "In a film that its substrate holds in the plane, the transverse coefficient e₃₁,f, which is the charge on its faces for a stretch in the plane, is up to 0.90 C/m² in size, with the film's normal along (x, y, z) = (0.85, 0.00, 0.53). With that normal, e₃₁,f is −0.90 C/m² for a stretch along (x, y, z) = (−0.53, 0.00, 0.85), against +0.07 for one across that. Of the −0.90, −0.16 comes from the electrons with the atoms held, and −0.74 from the atoms' shifts, to which the vibration at 193 cm⁻¹ (60% O and 26% Sr, by kinetic energy) gives −0.46. The harvesting figure e₃₁,f²/ε is up to 4.6 GPa, with the normal along (x, y, z) = (0.85, 0.00, 0.53), where the film's relative permittivity is 19.9.", "In size, the largest longitudinal d is 8.8 pC/N, along c. The largest voltage coefficient g of a plate with electrodes on its faces, which is d over the free crystal's permittivity, both along its normal, is 50.3 mV m/N, along c. The largest shear coefficient of any cut is 10.1 pC/N in size, with the field along any direction 33° from c, and the shear in a plane that contains the field. The hydrostatic coefficient, which is the polarisation that an equal pressure on all sides gives, is 2.3 pC/N in size. For a field along the polar axis, in whichever sense gives the larger result, the least of the three principal strain coefficients is −3.3 pC/N.", "The remaining notes are on the crystal's structure and ground state.", "The crystal lies 5 meV per atom above another structure of this formula, one from our own calculations in space group C2/m."]}, "run_times": {"this_property": ["r²SCAN DFPT Γ-point phonons, permittivity and Born charges with their ground state (7 atoms, 100 k-points, further k-points of its own for the field's response): 26 s on 4 vCPUs (AMD EPYC).", "r²SCAN single point with Berry-phase polarisation, 5 runs (7 atoms, 7×7×7 k-mesh): 10 to 16 s each on 4 vCPUs (AMD EPYC), summing to 67 s.", "Together these used 6.2 vCPU-minutes."]}}